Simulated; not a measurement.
{"formula": "Ti4Nb3Al", "space_group": "P4/mmm", "property": "altermagnetism and spin splitting", "method": {"name": "r²SCAN", "program": "dft", "known_error": "Its classing of a given order agreed with a second analysis for all 137 antiferromagnets in our tests, so it is as sure as the calculated order and structure."}, "notes": ["The remaining notes are on the crystal's structure and ground state.", "r²SCAN can give a metal moments that are too large, or that the real one lacks, and can choose the wrong order."], "values": {"is_altermagnet": false, "largest_spin_moment_within_a_sphere_μB": 0.73}, "structure": {"cell": {"a": 4.587, "c": 6.551}, "sites": [["Ti", "4i", 0, 0.5, 0.247], ["Nb", "1a", 0, 0, 0], ["Nb", "1b", 0, 0, 0.5], ["Nb", "1c", 0.5, 0.5, 0], ["Al", "1d", 0.5, 0.5, 0.5]], "relaxed_in": "r²SCAN", "starting_structure": "a calculated one from the Alexandria database"}, "ground_state": {"method": "r²SCAN", "program": "dft", "energy_above_hull_meV_per_atom": 58, "magnetic_order": "antiferromagnetic"}, "notes_on_the_results": {"notes": ["In the calculated order, spins are opposed in all of the Ti–Ti pairs at 3.24 Å and in all at 3.31 Å. The real crystal's pattern can be another.", "It isn't an altermagnet, since an inversion takes one spin's atoms to the other's, which makes the two spins' bands the same at every k-point. None of the orders that were searched is one."]}}